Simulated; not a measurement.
{"formula": "Ni2Ge", "space_group": "P6_3/mmc", "property": "phonon-limited electrical resistivity", "method": {"name": "An attempt at harmonic phonons and their coupling to the electrons by linear response in r²SCAN, without spin–orbit coupling", "program": "dft", "known_error": "In our tests, several metals that have been made had an imaginary phonon in PBEsol, and of the 48 that didn't, three had one in r²SCAN."}, "notes": ["The remaining notes are on the crystal's structure and ground state.", "A real form can lie above another if it is made at high pressure or temperature. DFT can also misrank two forms, as r²SCAN puts rutile above anatase, and hcp Co above bcc."], "caution": "The crystal's structure or ground state is in some doubt; see the notes after the results.", "structure": {"cell": {"a": 3.979, "c": 5.034}, "sites": [["Ni", "2a", 0, 0, 0], ["Ni", "2c", "1/3", "2/3", 0.25], ["Ge", "2d", "1/3", "2/3", 0.75]], "relaxed_in": "r²SCAN", "starting_structure": "a calculated one from the Materials Project"}, "values": {"resistivity_300K_microohm_cm": null}, "ground_state": {"method": "r²SCAN", "program": "dft", "energy_above_hull_meV_per_atom": 33, "magnetic_order": "none"}, "notes_on_the_results": {"notes": ["No value is given. In r²SCAN it has an imaginary harmonic phonon, of 2.6i meV at q = (0.33, 0.33, 0) in the reciprocal axes of the cell that is given. The crystal may distort, or be held by its atoms' own motion, or the functional may be wrong. A mode this small can also come from too few k-points. Over the two modes of that frequency, Ni has 87% of the atoms' mean square displacement and Ge 13%. That displacement is 67% along c and 33% in the plane of a and b. Of the mean square motion between Ni and its nearest neighbours (Ni and Ge), 17% is along the bonds and the rest across them. The run stops at the first phonon past about 2.5i meV, so any that it hadn't reached may be more strongly imaginary.", "The remaining notes are on the crystal's structure and ground state.", "Another structure of this formula, one from the Materials Project in space group Pnma, lies 30 meV per atom below the crystal."]}, "run_times": {"this_property": ["r²SCAN single point, 2 runs (6 atoms): 4 s (180 k-points) and 20 s (1,470 k-points) on 4 vCPUs.", "r²SCAN relaxation (6 atoms, 800 k-points, 2 steps): 3 s on one H100 GPU.", "r²SCAN DFPT electron–phonon coupling with its ground state, Boltzmann resistivity and Eliashberg equations, stopped early after an imaginary phonon (6 atoms, 9×9×9 k-mesh, 3×3×3 q-mesh): 18 min on 60 vCPUs (AMD EPYC).", "Together these used 18 vCPU-hours and 3 s of an H100."]}}